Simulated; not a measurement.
{"material": "Fm-3m TiC(100) on Cmcm YGe(001)", "family": "joints between two conductors", "design": {"substrate": "YGe", "film": "TiC", "fit": 1}, "method": "One abrupt interface between two stoichiometric slabs in vacuum, at 0 K, with the film strained to the substrate. Indices are on the axes of each space group's standard setting. Each crystal was relaxed beforehand in r²SCAN+rVV10 in VASP. The learned potential PET-MAD ranked its faces and endings, and with D3 chose the arrangement, and but for magnetic metals and some other magnets set the film's thinning and inner displacements and each slab's far face, which DFT holds as they are. r²SCAN+rVV10 in our DFT code (PAW, 480 eV, dipole correction) relaxed up to 6 Å on each side of the interface, and the same atoms of each slab alone, for up to three pairs of endings. The values are those of the pair with the highest work of separation less the cost of its two cuts, which is the potential's less what the bare slabs gain in DFT.", "check_against_measurements": {"summary": "The works were compared with published values for 30 pairs. The 6 pairs of solid elements, whose values rest on estimated surface energies, were 0.27 J/m² off (root mean square), but the 24 of a metal on a carbide, nitride or boride, mostly measured as liquid drops and then raised by 28% (the median by which the solid metals' calculated surface energies exceed their liquids' measured surface tensions), were 1.3 J/m² too high on average, and their differences hardly beat predicting none (1.15 against 1.26 J/m²). The work functions of 41 faces, nearly all of elements, were 0.31 eV off, and 0.11 eV too low on average. Works between other compounds, and the distance, are unchecked. About a fifth of the library was added after this comparison: most of its magnets, ordered alloys and semimetals, every crystal of over 24 atoms, and those with Pr, Nd or a noble gas.", "properties": {"work of separation": {"bar": "missed, with an error in a change of 1.18 J/m², against a bar of 0.45 and 1.44 for predicting no change", "least_change_taken_as_resolved": "1.45 J/m²"}, "contact potential": {"bar": "missed, with an error in a change of 0.41 eV, against a bar of 0.30 and 0.82 for predicting no change", "least_change_taken_as_resolved": "0.45 eV"}}}, "warnings": ["Nothing tests how far the two crystals would react in time, or whether this interface could be grown. Other faces, endings or oxygen contents can give very different values."], "caution": "Some of these results are doubtful; see the notes after them.", "substrate": {"formula": "YGe", "space_group": "Cmcm", "lattice_lengths_A": [4.276, 10.685, 3.942], "face": "(001)", "cells_in_the_ending": 1, "outer_planes_before_relaxing": "YGe, YGe at 2.0 Å", "on_the_relaxed_bare_face": "each element's outermost atom lies at a depth of 0.0 Å for Ge and 0.1 Å for Y", "bare_work_function_eV": 3.25}, "film": {"formula": "TiC", "space_group": "Fm-3m", "lattice_lengths_A": [4.326, 4.326, 4.326], "face": "(100)", "cells_in_the_ending": 1, "outer_planes_before_relaxing": "TiC, TiC at 2.2 Å", "on_the_relaxed_bare_face": "each element's outermost atom lies at a depth of 0.0 Å for C and 0.1 Å for Ti", "note": "The lattice lengths are the unstrained crystal's, and the bare levels the strained film's.", "bare_work_function_eV": 4.61}, "fit": "10 cells of TiC(100) on 4 of YGe(001), with [001] along [100], in 91.4 Å² and 168 atoms; the film is strained by −1.1% and −1.2% in the plane and +0.8% along its normal", "values": {"work_of_separation_J_per_m2": 1.87, "shortest_distance_across_A": 1.94, "contact_potential_eV": 1.37}, "standard_errors": {}, "definitions": {"work_of_separation_J_per_m2": "The energy to part the interface into two relaxed slabs, with the film still strained.", "shortest_distance_across_A": "The shortest distance between an atom of the substrate and one of the film.", "contact_potential_eV": "The film's work function less the substrate's, on the bare faces that join."}, "search": ["the learned potential PET-MAD, with D3's dispersion, relaxed 32 placings, and has a work of separation of 2.17 J/m² for this one", "YGe ends, before relaxing and in one cell of its face, in YGe, YGe at 2.0 Å", "TiC ends, before relaxing and in one cell of its face, in TiC, TiC at 2.2 Å"], "other_endings": [], "bonding": "shortest distance across 1.94 Å (C–Ge, the film's atom first); contacts within 1.17 times their covalent radii and 0.7 Å of both atoms' shortest: C–Ge 4.4 per nm² at 1.94–2.06 Å, C–Y 4.4 per nm² at 2.33–2.49 Å, Ti–Y 1.1 per nm² at 2.98 Å", "structure": {"cell_A": [[4.276, 0.0, 0.0], [0.0, 21.37, 0.0], [0.0, 0.0, 38.4]], "symbols": "Y Ge Y Ge Y Ge Y Ge Y Ge Y Ge Y Ge Y Ge Y Ge Y Ge Y Ge Y Ge Y Ge Y Ge Y Ge Y Ge Y Ge Y Ge Y Ge Y Ge Y Ge Y Ge Y Ge Y Ge Ti C Ti C Ti C Ti C Ti C Ti C Ti C Ti C Ti C Ti C Ti C Ti C Ti C Ti C Ti C Ti C Ti C Ti C Ti C Ti C Ti C Ti C Ti C Ti C Ti C Ti C Ti C Ti C Ti C Ti C Ti C Ti C Ti C Ti C Ti C Ti C Ti C Ti C Ti C Ti C Ti C Ti C Ti C Ti C Ti C Ti C Ti C Ti C Ti C Ti C Ti C Ti C Ti C Ti C Ti C Ti C Ti C Ti C Ti C Ti C", "substrate_atoms": 48, "positions_from_the_learned_potential_A": [[0.0, 12.17, 7.49], [0.0, 15.41, 7.43], [2.14, 14.61, 9.44], [2.14, 11.65, 9.45], [0.0, 12.2, 11.46], [0.0, 15.17, 11.47], [2.14, 14.61, 13.52], [2.14, 11.57, 13.51], [0.0, 12.13, 15.5], [0.0, 15.21, 15.44], [2.14, 14.8, 17.56], [0.01, 12.7, 18.23], [2.14, 17.51, 7.49], [2.14, 20.75, 7.43], [0.0, 19.96, 9.44], [0.0, 16.99, 9.45], [2.14, 17.55, 11.46], [2.14, 20.51, 11.47], [4.28, 19.96, 13.56], [0.0, 17.01, 13.59], [2.14, 17.66, 15.72], [2.14, 20.66, 15.56], [0.0, 20.64, 17.66], [0.01, 17.17, 18.0], [0.0, 1.48, 7.49], [0.0, 4.72, 7.43], [2.14, 3.93, 9.44], [2.14, 0.96, 9.45], [0.0, 1.52, 11.46], [0.0, 4.49, 11.47], [2.14, 3.85, 13.29], [2.14, 0.94, 13.49], [4.28, 1.68, 15.43], [4.27, 4.58, 15.06], [0.02, 4.38, 17.75], [2.15, 1.99, 18.03], [2.14, 6.82, 7.49], [2.14, 10.06, 7.43], [0.0, 9.27, 9.44], [0.0, 6.3, 9.45], [2.14, 6.86, 11.46], [2.14, 9.83, 11.47], [0.0, 9.21, 13.5], [0.0, 6.31, 13.33], [2.14, 6.7, 15.37], [2.14, 9.78, 15.55], [0.0, 8.89, 17.57], [2.14, 6.55, 18.19], [0.01, 4.26, 30.86], [2.15, 4.26, 30.97], [2.15, 4.26, 28.76], [0.01, 4.26, 28.78], [0.01, 4.26, 26.6], [2.15, 4.26, 26.61], [2.15, 4.26, 24.44], [0.01, 4.26, 24.43], [0.01, 4.26, 22.28], [2.15, 4.26, 22.25], [2.15, 4.27, 20.21], [0.01, 4.28, 20.05], [0.01, 8.54, 30.86], [2.15, 8.54, 30.97], [2.15, 8.54, 28.76], [0.01, 8.54, 28.78], [0.01, 8.54, 26.6], [2.15, 8.54, 26.61], [2.15, 8.54, 24.45], [0.01, 8.54, 24.44], [0.01, 8.55, 22.32], [2.15, 8.54, 22.27], [2.15, 8.59, 20.23], [0.01, 8.57, 19.99], [2.15, 6.4, 30.86], [0.01, 6.4, 30.97], [0.01, 6.4, 28.76], [2.15, 6.4, 28.78], [2.15, 6.4, 26.6], [0.01, 6.4, 26.61], [0.01, 6.4, 24.45], [2.15, 6.4, 24.44], [2.15, 6.41, 22.29], [0.01, 6.41, 22.26], [0.01, 6.44, 20.2], [2.15, 6.43, 20.17], [0.01, 12.81, 30.86], [2.15, 12.81, 30.97], [2.15, 12.81, 28.76], [0.01, 12.81, 28.78], [0.01, 12.81, 26.6], [2.15, 12.81, 26.61], [2.15, 12.82, 24.44], [0.01, 12.82, 24.44], [0.01, 12.82, 22.28], [2.15, 12.82, 22.25], [2.15, 12.77, 20.17], [0.01, 12.8, 20.17], [2.15, 10.67, 30.86], [0.01, 10.67, 30.97], [0.01, 10.67, 28.76], [2.15, 10.67, 28.78], [2.15, 10.67, 26.6], [0.01, 10.67, 26.61], [0.01, 10.68, 24.45], [2.15, 10.68, 24.44], [2.15, 10.68, 22.32], [0.01, 10.68, 22.28], [0.01, 10.67, 20.24], [2.15, 10.66, 20.09], [0.01, 17.08, 30.86], [2.15, 17.09, 30.97], [2.15, 17.09, 28.76], [0.01, 17.08, 28.78], [0.01, 17.09, 26.6], [2.15, 17.08, 26.61], [2.15, 17.08, 24.43], [0.01, 17.08, 24.42], [0.01, 17.07, 22.25], [2.15, 17.09, 22.21], [2.15, 17.11, 20.08], [0.01, 17.1, 20.06], [2.15, 14.95, 30.86], [0.01, 14.95, 30.97], [0.01, 14.95, 28.76], [2.15, 14.95, 28.78], [2.15, 14.95, 26.6], [0.01, 14.95, 26.61], [0.01, 14.95, 24.43], [2.15, 14.95, 24.42], [2.15, 14.96, 22.25], [0.01, 14.95, 22.22], [0.01, 14.95, 20.14], [2.15, 14.95, 19.98], [0.01, 21.36, 30.86], [2.15, 21.36, 30.97], [2.15, 21.36, 28.76], [0.01, 21.36, 28.78], [0.01, 21.36, 26.6], [2.15, 21.36, 26.61], [2.15, 21.36, 24.44], [0.01, 21.36, 24.43], [0.01, 21.36, 22.29], [2.15, 21.35, 22.25], [2.15, 21.33, 20.19], [0.01, 21.33, 20.02], [2.15, 19.22, 30.86], [0.01, 19.22, 30.97], [0.01, 19.22, 28.76], [2.15, 19.22, 28.78], [2.15, 19.22, 26.6], [0.01, 19.22, 26.61], [0.01, 19.22, 24.44], [2.15, 19.22, 24.42], [2.15, 19.22, 22.3], [0.01, 19.21, 22.27], [0.01, 19.21, 20.25], [2.15, 19.25, 20.0], [2.15, 2.13, 30.86], [0.01, 2.13, 30.97], [0.01, 2.13, 28.76], [2.15, 2.13, 28.78], [2.15, 2.13, 26.6], [0.01, 2.13, 26.61], [0.01, 2.12, 24.43], [2.15, 2.12, 24.42], [2.15, 2.12, 22.26], [0.01, 2.12, 22.22], [0.01, 2.09, 20.13], [2.15, 2.12, 20.07]], "relaxed_positions_A": [[0.0, 12.17, 7.49], [0.0, 15.41, 7.43], [2.14, 14.61, 9.44], [2.14, 11.65, 9.45], [0.0, 12.2, 11.46], [0.0, 15.17, 11.47], [2.14, 14.64, 13.5], [2.14, 11.64, 13.53], [0.0, 12.17, 15.51], [0.0, 15.24, 15.43], [2.14, 14.83, 17.56], [0.01, 12.7, 18.25], [2.14, 17.51, 7.49], [2.14, 20.75, 7.43], [0.0, 19.96, 9.44], [0.0, 16.99, 9.45], [2.14, 17.55, 11.46], [2.14, 20.51, 11.47], [4.28, 19.99, 13.53], [0.0, 17.06, 13.62], [2.14, 17.68, 15.73], [2.14, 20.69, 15.53], [0.0, 20.69, 17.67], [0.01, 17.23, 18.06], [0.0, 1.48, 7.49], [0.0, 4.72, 7.43], [2.14, 3.93, 9.44], [2.14, 0.96, 9.45], [0.0, 1.52, 11.46], [0.0, 4.49, 11.47], [2.14, 3.89, 13.32], [2.14, 1.0, 13.5], [4.28, 1.7, 15.42], [4.28, 4.68, 15.1], [0.01, 4.35, 17.75], [2.15, 1.95, 18.06], [2.14, 6.82, 7.49], [2.14, 10.06, 7.43], [0.0, 9.27, 9.44], [0.0, 6.3, 9.45], [2.14, 6.86, 11.46], [2.14, 9.83, 11.47], [0.0, 9.27, 13.5], [0.0, 6.36, 13.34], [2.14, 6.74, 15.37], [2.14, 9.87, 15.57], [0.0, 8.96, 17.54], [2.15, 6.53, 18.21], [0.01, 4.28, 30.89], [2.15, 4.28, 30.99], [2.15, 4.28, 28.79], [0.01, 4.28, 28.81], [0.01, 4.28, 26.63], [2.15, 4.28, 26.64], [2.15, 4.27, 24.47], [0.01, 4.28, 24.45], [0.01, 4.27, 22.33], [2.15, 4.27, 22.27], [2.15, 4.28, 20.23], [0.01, 4.29, 20.08], [0.01, 8.55, 30.89], [2.15, 8.55, 30.99], [2.15, 8.55, 28.79], [0.01, 8.55, 28.81], [0.01, 8.55, 26.63], [2.15, 8.55, 26.64], [2.15, 8.55, 24.49], [0.01, 8.55, 24.46], [0.01, 8.56, 22.36], [2.15, 8.56, 22.29], [2.15, 8.6, 20.23], [0.01, 8.59, 20.0], [2.15, 6.41, 30.89], [0.01, 6.42, 30.99], [0.01, 6.42, 28.79], [2.15, 6.41, 28.81], [2.15, 6.42, 26.63], [0.01, 6.41, 26.64], [0.01, 6.41, 24.47], [2.15, 6.41, 24.47], [2.15, 6.43, 22.32], [0.01, 6.43, 22.28], [0.01, 6.46, 20.21], [2.15, 6.44, 20.19], [0.01, 12.83, 30.89], [2.15, 12.83, 30.99], [2.15, 12.83, 28.79], [0.01, 12.83, 28.81], [0.01, 12.83, 26.63], [2.15, 12.83, 26.64], [2.15, 12.84, 24.47], [0.01, 12.83, 24.47], [0.01, 12.84, 22.31], [2.15, 12.83, 22.28], [2.15, 12.8, 20.19], [0.01, 12.81, 20.19], [2.15, 10.69, 30.89], [0.01, 10.69, 30.99], [0.01, 10.69, 28.79], [2.15, 10.69, 28.81], [2.15, 10.69, 26.63], [0.01, 10.69, 26.64], [0.01, 10.7, 24.48], [2.15, 10.69, 24.46], [2.15, 10.7, 22.35], [0.01, 10.69, 22.3], [0.01, 10.69, 20.25], [2.15, 10.67, 20.1], [0.01, 17.1, 30.89], [2.15, 17.1, 30.99], [2.15, 17.1, 28.79], [0.01, 17.1, 28.81], [0.01, 17.1, 26.63], [2.15, 17.1, 26.64], [2.15, 17.09, 24.46], [0.01, 17.1, 24.46], [0.01, 17.09, 22.29], [2.15, 17.1, 22.25], [2.15, 17.12, 20.12], [0.01, 17.13, 20.1], [2.15, 14.96, 30.89], [0.01, 14.96, 30.99], [0.01, 14.96, 28.79], [2.15, 14.96, 28.81], [2.15, 14.96, 26.63], [0.01, 14.96, 26.64], [0.01, 14.97, 24.46], [2.15, 14.97, 24.44], [2.15, 14.97, 22.29], [0.01, 14.97, 22.25], [0.01, 14.97, 20.16], [2.15, 14.96, 20.0], [0.01, 21.37, 30.89], [2.15, 21.37, 30.99], [2.15, 21.37, 28.79], [0.01, 21.37, 28.81], [0.01, 21.38, 26.63], [2.15, 21.37, 26.64], [2.15, 21.37, 24.47], [0.01, 21.37, 24.46], [0.01, 21.37, 22.33], [2.15, 21.37, 22.27], [2.15, 21.34, 20.2], [0.01, 21.34, 20.05], [2.15, 19.24, 30.89], [0.01, 19.24, 30.99], [0.01, 19.24, 28.79], [2.15, 19.24, 28.81], [2.15, 19.24, 26.63], [0.01, 19.24, 26.64], [0.01, 19.23, 24.48], [2.15, 19.23, 24.45], [2.15, 19.23, 22.34], [0.01, 19.23, 22.29], [0.01, 19.23, 20.26], [2.15, 19.26, 20.02], [2.15, 2.14, 30.89], [0.01, 2.14, 30.99], [0.01, 2.14, 28.79], [2.15, 2.14, 28.81], [2.15, 2.14, 26.63], [0.01, 2.14, 26.64], [0.01, 2.14, 24.47], [2.15, 2.14, 24.45], [2.15, 2.13, 22.3], [0.01, 2.13, 22.26], [0.01, 2.1, 20.17], [2.15, 2.13, 20.11]], "largest_force_eV_per_A": 0.027}, "notes_on_the_results": {"warnings": ["The joined cell has rearranged, moving an atom of Ge in YGe by 2.6 Å, and another search could end elsewhere."]}, "run_times": ["structure search with the learned potential PET-MAD and D3 (168 atoms): 174 s on 16 vCPUs (AMD EPYC).", "r²SCAN+rVV10 relaxation of a slab in our DFT code, 3 runs (48 to 168 atoms): 59 to 846 s each on 16 vCPUs (AMD EPYC, Intel Xeon).", "r²SCAN+rVV10 single point of a slab in our DFT code (168 atoms): 183 s on 60 vCPUs (Intel Xeon).", "r²SCAN+rVV10 single point of a slab in our DFT code, 2 runs (48 to 120 atoms): 29 to 173 s each on 16 vCPUs (Intel Xeon)."]}